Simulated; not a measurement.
{"property": "binding energies and charge levels of a defect pair", "host": "SiGe, ordered as zinc blende (the real alloy is random)", "formula": "SiGe", "space_group": "F-43m", "defect": "As on a site of Si next to P on a site of Ge", "symbol": "As_Si–P_Ge", "method": "The defects' values and the gaps are calculated by DFT, and not measured. The main ones are the hybrid HSE06's, with r²SCAN's beside them where those were obtained. The program is the DFT code, a plane-wave PAW code, at 420 eV, with one mean-value k-point in each supercell. In every functional the cell is held at r²SCAN's lattice, and the host's sites and the distances between them are r²SCAN's. At each charge r²SCAN relaxed many starts in the small cell (sites, bonds made or broken, spins and random moves), and the best of those in the main cell. HSE06 then relaxed the best few at the charges that might be stable, with further starts where a carrier might settle on one atom. In the main cell the lowest states' energies add r²SCAN's change from that k-point to a 2×2×2 mesh. Charged cells have Kumagai and Oba's correction (Phys. Rev. B 89, 195205), by our own code, with the static permittivity. Band edges are the perfect crystal's in the same functional, a hybrid's from a coarse mesh plus r²SCAN's change to a fine one, and they aren't shifted to the measured gap. As a check of the size, r²SCAN's lowest structures were relaxed again in the large cell. There is no spin–orbit coupling, dispersion term or vibrational energy. Each run's spin is collinear and fixed. Open shells with no net spin were tried only on dangling bonds in a covalent crystal, or where some moments had turned over by themselves. Holes on separate anions were mostly tried only with parallel spins, so their net spin is undecided.", "known_error": "Against 60 measured levels of pairs, most of them in Si and none a deep one in an oxide, this method's HSE06 missed by 0.09 eV on average and by at most 0.42, so close levels or spins may be in the wrong order, and 14 of the 60 came out metastable or at or beyond a band's edge. Against 18 measured binding energies HSE06 missed by 0.21 eV on average and by at most 0.74, nearly always binding too strongly. Other functionals' values weren't checked against measurements. Levels in wide-gap oxides and nitrides are probably less sure, since they move with the share of exact exchange. The large cell moved about 95% of r²SCAN's levels and bindings by 0.09 eV or less, though it tends to move a layered host's further. Searching 61 defects again, with three times the random moves, found a lower state in HSE06 for 5 of them, by 0.2 to 0.5 eV, and at 7 of 183 stable charges.", "definitions": "The two parts are nearest neighbours of their kinds of site, and an interstitial lies beside its partner or on an atom beside it. A binding energy is the separate parts' energy less the pair's, so it's positive where they attract. At a fixed charge the parts share it in the cheapest way that their counted states allow, which may leave a hole (h⁺) or an electron (e⁻) to the crystal. At a given Fermi level each has its own stable charge, and electrons come and go at that level. A neutral defect is the lowest of its neutral state and its charged ones with their carriers given to the crystal, at the band's edge or self-trapped. Each charge has the lowest sites, shape and spin that were found for it, so a level may join states on unlike sites. Levels are thermodynamic. Stable charges, structures and unlabelled values are HSE06's. A level at or just beyond an edge is of a localised state, and may lie inside the real gap, above all where HSE06's is too narrow. Another functional's values are for the same charges, from its own valence band, and may lie outside its own gap. They're left out where no such state was obtained in it, or its lowest isn't counted. A state isn't counted if a carrier has over 30% of its weight spread on the far half of the atoms, so shallow, hydrogen-like levels are missing, and such a donor or acceptor shows as charged across the gap. Nor is one in which the host breaks down at an extreme charge, by joining its anions with more holes than the parts bring or by further atoms leaving their sites, though most that have a milder charge's shape do count, as do most pairs with v_O at +2. Such states weren't searched in full. A state's energy is its cell's less the perfect cell's, with its electrons exchanged at the valence band's top and no reservoir for its atoms. Its nearest atoms are in Å from its middle. An atom's moment is the spin in its share of the cell, which can be a neighbour's dangling bond's. A small v is a vacancy.", "notes_with_values_in_HSE06_unless_they_name_another_method": ["Some of these results are doubtful; see the notes after them."], "band_gap_eV": {"HSE06": 1.1, "r2SCAN": 0.77}, "binding_energies": {"at_fixed_charge": [{"reaction": "As_Si(+1) + P_Ge(+1) → As_Si–P_Ge(+2)", "binding_eV": {"HSE06": -0.72, "r2SCAN": -0.69, "r2SCAN_in_the_large_cell": -0.68}}, {"reaction": "As_Si(+1) + P_Ge(+1) + e⁻ → As_Si–P_Ge(+1)", "binding_eV": {"HSE06": 0.04}}, {"reaction": "As_Si(+1) + P_Ge(+1) + 2 e⁻ → As_Si–P_Ge(0)", "binding_eV": {"HSE06": 0.58}}], "by_fermi_level_in_HSE06": [{"fermi_level": "the valence band's top", "reaction": "As_Si(+1) + P_Ge(+1) → As_Si–P_Ge(+2)", "binding_eV": {"HSE06": -0.72}}, {"fermi_level": "mid-gap", "reaction": "As_Si(+1) + P_Ge(+1) + e⁻ → As_Si–P_Ge(+1)", "binding_eV": {"HSE06": -0.5}}, {"fermi_level": "the conduction band's bottom", "reaction": "As_Si(+1) + P_Ge(+1) + 2 e⁻ → As_Si–P_Ge(0)", "binding_eV": {"HSE06": 0.58}}], "between_neutral_defects_in_HSE06": {"binding_eV": {"HSE06": 0.58}, "with_their_carriers_in_the_crystal": ["As_Si(+1)", "P_Ge(+1)"]}, "further_apart_in_r2SCAN": {"charge": 2, "about": "Some pairings beyond nearest neighbours, on the nearest pair's kinds of site, each relaxed once at its spin, with no search. A negative energy means that it's bound more strongly.", "pairings": [{"sites_apart_Å": 4.6, "energy_above_the_nearest_pair_eV": {"r2SCAN": -0.46}}]}}, "stable_charges_in_HSE06": [2, 1, 0], "charge_transition_levels": [{"transition": "(+2/+1)", "above_valence_band_eV": {"HSE06": 0.33, "r2SCAN": 0.07, "r2SCAN_in_the_large_cell": 0.07}, "below_conduction_band_in_HSE06_eV": 0.77}, {"transition": "(+1/0)", "above_valence_band_eV": {"HSE06": 0.56, "r2SCAN": 0.37, "r2SCAN_in_the_large_cell": 0.35}, "below_conduction_band_in_HSE06_eV": 0.53}], "parts_alone": {"As_Si": {"stable_charges_in_HSE06": [1], "charge_transition_levels": []}, "P_Ge": {"stable_charges_in_HSE06": [1], "charge_transition_levels": []}}, "states": [{"method": "HSE06, with r²SCAN's change to the finer mesh in its energy", "charge": 2, "stable_for_fermi_levels_eV": [0.0, 0.33], "net_spin_μB": 0, "structure": "One As lies on a 4-fold site of Si, with 1 P at 2.41 Å and 3 Ge at 2.51 Å. One P lies on a 4-fold site of Ge, with 3 Si at 2.36 Å and 1 As at 2.41 Å. Those two atoms are 2.41 Å apart.", "energy_eV": {"HSE06": -681.154}, "of_which_Kumagai_Oba_correction_eV": 0.385, "nearest_atoms": ["As -0.70 0.70 -0.70", "P 0.70 -0.70 0.70", "Si 2.04 0.70 2.04", "Si -0.70 -2.04 2.04", "Si 2.04 -2.04 -0.70", "Ge -2.15 -0.74 -2.15", "Ge 0.74 2.15 -2.15", "Ge -2.15 2.15 0.74"]}, {"method": "HSE06, with r²SCAN's change to the finer mesh in its energy", "charge": 1, "stable_for_fermi_levels_eV": [0.33, 0.56], "net_spin_μB": 1, "structure": "One P lies on a 4-fold site of Ge, with 3 Si at 2.29 to 2.30 Å and 1 As at 2.69 Å. One As lies on a 4-fold site of Si, with 3 Ge at 2.47 Å and 1 P at 2.69 Å. Those two atoms are 2.69 Å apart. Its largest moments, in μB, are 0.29 on P and 0.24 on As.", "energy_eV": {"HSE06": -680.826}, "of_which_Kumagai_Oba_correction_eV": 0.101, "nearest_atoms": ["P 0.79 0.77 -0.77", "As -0.79 -0.77 0.77", "Si 2.04 -0.67 -2.04", "Si 2.04 2.04 0.67", "Si -0.67 2.03 -2.03", "Ge -2.21 0.64 2.21", "Ge -2.21 -2.21 -0.64", "Ge 0.64 -2.20 2.20"]}, {"method": "HSE06, with r²SCAN's change to the finer mesh in its energy", "charge": 0, "stable_for_fermi_levels_eV": [0.56, 1.1], "net_spin_μB": 0, "structure": "One P lies 0.53 Å from a 4-fold site of Ge, with 3 Si at 2.24 to 2.25 Å. One As lies on a 4-fold site of Si, with 3 Ge at 2.44 to 2.46 Å and 1 P at 2.94 Å. Those two atoms are 2.94 Å apart.", "energy_eV": {"HSE06": -680.261}, "of_which_Kumagai_Oba_correction_eV": 0, "nearest_atoms": ["P 0.87 0.84 -0.84", "As -0.87 -0.84 0.84", "Si 1.98 -0.74 -1.97", "Si 1.98 1.97 0.74", "Si -0.73 1.96 -1.96", "Ge -2.31 0.48 2.31", "Ge -2.30 -2.31 -0.48", "Ge 0.49 -2.29 2.29"], "next_state_found": {"method": "HSE06, with r²SCAN's change to the finer mesh in its energy", "higher_by_eV": {"HSE06": 0.14}, "net_spin_μB": 0, "structure": "One As lies between the sites, with 3 Ge at 2.41 to 2.42 Å and 3 Si at 3.10 to 3.11 Å. One P lies on a 4-fold site of Ge, with 3 Si at 2.29 to 2.30 Å. A 4-fold site of Si is empty, 1.16 Å from the As and 2.40 Å from the P. Those two atoms are 3.56 Å apart."}}], "search": {"charges_tried": [-2, -1, 0, 1, 2, 3, 4], "r2SCAN_relaxations_in_the_small_cell": 384, "r2SCAN_relaxations_in_the_main_cell": 30, "HSE06_relaxations": 9}, "host_crystal": {"lattice": "relaxed in r²SCAN", "primitive_cell_Å": ["2.7725 -2.7725 0.0000", "-2.7725 0.0000 -2.7724", "2.7725 2.7725 0.0000"], "atoms_Å": ["Ge 2.7725 2.7725 0.0000", "Si 1.3863 -1.3863 -1.3862"], "static_permittivity_in_r2SCAN_xx_yy_zz": [13.0, 13.0, 13.0], "supercells": {"small": {"atoms": 64, "nearest_image_Å": 11.1}, "main": {"atoms": 216, "nearest_image_Å": 16.6, "matrix": [[3, 6, 3], [3, 0, 3], [3, 0, -3]], "k_point": [0.23, -0.23, -0.25]}, "large": {"atoms": 512, "nearest_image_Å": 22.2}}}, "notes_on_the_results": {"notes_with_values_in_HSE06_unless_they_name_another_method": ["As_Si–P_Ge(+2) is metastable: in r²SCAN the same atoms are 0.42 eV lower as another defect, which isn't counted and wasn't itself searched. There: One Ge lies on a 4-fold site of Si, with 1 P at 2.43 Å, 2 Ge at 2.46 Å and 1 As at 2.50 Å. One As lies on a 4-fold site of Ge, with 3 Si at 2.42 to 2.44 Å and 1 Ge at 2.50 Å. One P lies on a 4-fold site of Ge, with 3 Si at 2.35 to 2.36 Å and 1 Ge at 2.43 Å.", "In r²SCAN, at some Fermi levels, the atoms of As_Si–P_Ge are lower as another defect of charge +2, which isn't counted. There: One Ge lies on a 4-fold site of Si, with 1 P at 2.43 Å, 2 Ge at 2.46 Å and 1 As at 2.50 Å. One As lies on a 4-fold site of Ge, with 3 Si at 2.42 to 2.44 Å and 1 Ge at 2.50 Å. One P lies on a 4-fold site of Ge, with 3 Si at 2.35 to 2.36 Å and 1 Ge at 2.43 Å."]}, "run_times": ["search of many r²SCAN relaxations, four at a time, in the small cell, 11 runs (64 atoms): 737 to 2,771 s each on 16 vCPUs (AMD EPYC, Intel Xeon).", "r²SCAN relaxation, in the main cell, 32 runs: 5 to 12 s each on one H100.", "HSE06 band edges, in the primitive cell (2 atoms): 12 s on 32 vCPUs (AMD EPYC).", "r²SCAN band edges, in the primitive cell, 2 runs (2 atoms): 7 to 19 s each on 32 vCPUs (AMD EPYC).", "HSE06 relaxation, in the main cell, 10 runs: 10 to 32 s each on one H100.", "r²SCAN single point, in the main cell on 2×2×2 k-points, 16 runs: 7 to 14 s each on one H100.", "r²SCAN single point, in the main cell, 5 runs: 4 to 6 s each on one H100.", "r²SCAN relaxation, in the large cell, 4 runs: 13 to 30 s each on one H100."]}